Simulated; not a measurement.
{"formula": "(H3O)2HfF6", "space_group": "C2/c", "property": "relaxed structure and formation energy", "method": {"name": "r²SCAN+rVV10", "program": "dft", "known_error": "On molecular and organic crystals with hydrogen in our tests, none with a Hubbard U, it put 14 formation energies 0.1 eV per atom below their measured enthalpies, and made volumes 5% too small, on average. Its competing phases and elements may have used any of our builds. Put on one zero, their energies agreed within 0.13 meV per atom in nine of ten, but about one magnetic run in fifty ended in another state."}, "notes": ["A learned potential took the relaxation's first steps, and DFT finished it. No distortion of lower symmetry was looked for, except any that an order of spins or orbitals brings, so the crystal may be unstable against one.", "The values with spin–orbit coupling rest on a further run, with no atom moved. All the others leave it out.", "The hull is built from a list of measured and predicted phases of these elements, in the same method. Most of those were relaxed by a learned potential and then loosely by DFT, which in a few left the potential's cell as it was.", "In our tests the cohesive energies of 22 transition metals missed by 0.4 eV per atom on average, and a compound carries its elements' errors in proportion.", "The formation energy leaves out zero-point energy, which matters with so much hydrogen.", "A label such as H1 counts that element's sites, in the structure's order.", "The formation energy is relative to hcp Hf, O₂ molecules, H₂ molecules and F₂ molecules.", "Our list of phases has no other structure of this formula, so none was compared.", "The gap in r²SCAN+rVV10 is typically 20 to 30% too narrow, by our tests."], "values": {"formation_energy_eV_per_atom": -2.301, "energy_above_hull_meV_per_atom": 0, "cohesive_energy_eV_per_atom": 4.42, "band_gap_eV": 7.98, "gap_is_direct": true, "least_direct_gap_eV": 7.98, "density_g_per_cm3": 4.1, "volume_Å3_per_atom": 8.92, "magnetic_order": "none", "formation_energy_with_spin_orbit_eV_per_atom": -2.3, "band_gap_with_spin_orbit_eV": 7.96, "least_direct_gap_with_spin_orbit_eV": 7.96, "dimensions_of_bonding": 1, "is_polar": false, "nearest_neighbours_Å": {"O–H": 1.01, "H–F": 1.44, "Hf–F": 2.02}, "neighbours": {"Hf": "8 F at 2.02 to 2.18 Å [HfF₈ triangular dodecahedron]", "O": "3 H (2 at 1.01 and 1 at 1.02 Å)", "H1 and H2": "1 O at 1.01 Å, facing 1 F at 1.51 to 1.52 Å (O–H···F 176 to 179°)", "H3": "1 O at 1.02 Å, facing 1 F at 1.44 Å (O–H···F 174°)", "F1": "2 Hf at 2.08 and 2.18 Å (112° apart)", "F2": "2 H at 1.51 and 1.52 Å (bonded to other atoms) and 1 Hf at 2.13 Å", "F3": "1 H at 1.44 Å (bonded to another atom) and 1 Hf at 2.02 Å"}, "shortest_distances_of_other_pairs_Å": {"Hf–Hf": 3.53}, "lowest_mixture_of_other_formulas": [{"formula": "(H3O)F", "space_group": "Pnma", "share_of_atoms": 0.667, "formation_energy_eV_per_atom": -1.363, "structure_is_from": "the Materials Project"}, {"formula": "HfF4", "space_group": "P2_1/c", "share_of_atoms": 0.333, "formation_energy_eV_per_atom": -4.119, "structure_is_by_analogy": true}], "energy_above_that_mixture_meV_per_atom": -19}, "structure": {"cell": {"a": 6.882, "b": 12.464, "c": 6.616, "beta": 109.41}, "sites": [["Hf", "4e", 0, 0.0497, 0.25], ["O", "8f", 0.0689, 0.323, 0.0014], ["H", "8f", 0.0847, 0.3194, 0.5726], ["H", "8f", 0.1159, 0.2692, 0.121], ["H", "8f", 0.116, 0.3983, 0.0559], ["F", "8f", 0.0072, 0.091, 0.5563], ["F", "8f", 0.1873, 0.1895, 0.3047], ["F", "8f", 0.2028, 0.5008, 0.1411]], "relaxed_in": "r²SCAN+rVV10", "before_relaxation": {"source": "a guess, made by putting other elements into another crystal's structure, and relaxing or resizing it with learned potentials", "space_group": "C2/c", "cell": {"a": 7.261, "b": 12.586, "c": 6.712, "beta": 113}, "sites": [["Hf", "4e", 0, 0.0468, 0.25], ["O", "8f", 0.0602, 0.3215, 0.0047], ["H", "8f", 0.0897, 0.3222, 0.5684], ["H", "8f", 0.109, 0.2675, 0.1246], ["H", "8f", 0.1193, 0.3954, 0.0516], ["F", "8f", 0.021, 0.0896, 0.56], ["F", "8f", 0.1831, 0.1844, 0.3009], ["F", "8f", 0.2117, 0.4976, 0.106]]}}, "notes_on_the_results": {"notes": ["Through its 8 F, Hf shares edges with 2 Hf. That count leaves out O.", "The strongest bonds, judged by their lengths, form chains and separate H₃O groups, and the shortest contact between those is H–F at 1.44 Å. Between atoms other than H it is O–F at 2.46 Å.", "The HfF₄ in the mixture lies 9 meV per atom below a measured form, which is in space group C2/c (COD 1539700).", "No moments survive from a start with parallel spins.", "The band gap is direct, at Γ. The conduction bands are as low at the zone-boundary point k = (0, 1, 0), to within 0.01 eV. Here k is in the reciprocal axes of the conventional cell."]}, "run_times": {"relaxation_and_ground_state": ["The learned potential PET-MAD, first guess at the structure, which DFT may not use (30 atoms): 10 s on 4 vCPUs (Intel Xeon).", "r²SCAN+rVV10 single point (30 atoms, 36 k-points, spin-polarised): 14 s on 16 vCPUs (Intel Xeon).", "r²SCAN+rVV10 single point (30 atoms, 3×3×3 k-mesh): 25 s on 4 vCPUs (Intel Xeon).", "r²SCAN+rVV10 relaxation, 2 runs (30 atoms): 19 s (135 k-points, 2 steps) and 24 s (36 k-points, 11 steps) on 16 vCPUs (Intel Xeon).", "r²SCAN+rVV10 single point with band energies, 2 runs (30 atoms, 36 k-points): 11 s (bands at 48 k-points) and 18 s (bands at 98 k-points) on 16 vCPUs (Intel Xeon).", "r²SCAN+rVV10+SOC single point with band energies (30 atoms, 3×3×3 k-mesh, bands at 12 k-points): 23 s on 16 vCPUs (Intel Xeon).", "Together these used 31 vCPU-minutes."]}}